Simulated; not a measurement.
{"property": "capture of carriers at a defect's level", "host": "α-Al₂O₃", "formula": "Al2O3", "space_group": "R-3c", "defect": "Ag on a site of Al", "symbol": "Ag_Al", "level": "(+1/0)", "series": ["Capture at the levels of Ag_Al in α-Al₂O₃", "Capture at the (+1/0) level of Ag_Al in α-Al₂O₃, alone and with a neighbouring defect", "Capture at the (+1/0) level of defects on a site of Al in α-Al₂O₃", "Capture at the (+1/0) level of Ag on a cation's site, in several hosts"], "method": "Every value is calculated by DFT, and not measured, in our plane-wave PAW DFT code. Each is under its method's name: the screened hybrid HSE06; DD-r²SCAN, which is r²SCAN with a share of 1/ε∞ = 0.322 of unscreened exact exchange; the middle-range hybrid HISS; or plain r²SCAN, whose gap is too narrow. The cell has 190 sites, on r²SCAN's lattice, with one mean-value k-point and smooth cutoffs centred on 510 eV (HSE06 and HISS) and 540 eV (DD-r²SCAN and r²SCAN). Each charge's start came from a search of many sites, shapes and spins in r²SCAN and HSE06. HSE06 relaxed those starts. To find two states that a downhill path joins, one charge's structure is then given the other charge and relaxed. Each method relaxed both states at those spins, and followed each along the line through the minima, with closed shells kept unpolarised. Lower electronic states were searched for at both minima's structures, and not at the other points. The points take a looser SCF tolerance than the default, which moved a test's energy by under 0.2 meV. Where the carrier leaves its orbital on the defect, the difference of the two curves is extended as a straight line. Levels have Kumagai and Oba's correction (Phys. Rev. B 89, 195205), and count from that method's own band edges. The ions beyond the cell are added, as a second vibration that a point charge displaces, to the relaxation energies, Huang–Rhys factors, light, barriers and cross-sections. Cross-sections follow Alkauskas, Yan and Van de Walle (Phys. Rev. B 90, 075202), on each method's anharmonic curves. All take HSE06's electron–phonon coupling with the bands within 26 meV of the edge, uncorrected for the cell's charge, and a point charge's Sommerfeld factor at HSE06's harmonic mean mass. That analysis is by our own code. There is no spin–orbit coupling, dispersion term, vibrational entropy or narrowing of the gap by vibrations.", "lab_check": {"result": "This kind missed most of the marks that were set before it was compared with measurements. Only its levels passed. The figures are HSE06's, mostly for Si, Ge and GaN, and no gate oxide or silicon nitride was checked.", "levels": "Passed in HSE06 and DD-r²SCAN, and missed in the other two. 55 of 57 were found, and missed by 0.13 eV on average (10% of the gap), and by up to 0.67. DD-r²SCAN's missed by 0.13, HISS's by 0.18 and r²SCAN's by 0.28. Differences within a host missed by 0.14 eV, which is 90% of their mean size, though those over 0.2 eV had the right sign in 93% of pairs. The only three in oxides (Ga₂O₃ and ZnO) were all about 0.4 eV too shallow (34 to 71% of their depth). HSE06's gaps of GaN and AlN are 8% too narrow, and the other hybrids' 5 to 16% too wide. Oxides' gaps may be further off.", "relaxation_energies": "Missed. 20 were too large by 0.17 eV on average (53% of the measured mean), as an offset and not a factor, and the other hybrids' were larger still. In GaN about 0.07 eV of that comes from how the measured ones are defined. Changes within a host were good to 28%, and those over 0.1 eV had the right sign in 96% of pairs. Ten phonon energies were 37% too low, largely as they leave out the ions beyond the cell.", "light": "Missed. All 16 energies were too low, by 0.45 eV on average (17%; DD-r²SCAN's missed by 12% and HISS's by 11%) and by up to 1.3 in ZnO, though changes over 0.2 eV within a host all had the right sign. Ten widths in GaN were within 11% on average, but their order was unreliable.", "cross_sections": "Missed badly. 30 of 44 got a value. The 16 that release under three times their relaxation energy were off by a median factor of 10, and by up to 10⁵. The other 14 were off by a median factor of about 6,000, and by up to 10¹⁰ or more, nearly all too low, as were all 7 at attractive centres.", "barriers": "Missed. The cross-sections' own had a value for only 11, which missed by 0.02 eV on average, or as much as their size. Of the 16 classical barriers on the curves, 8 were under 0.1 eV, and the rest were 0.12 to 2.3 eV. So a high barrier or a small cross-section here doesn't show that the real capture is slow."}, "known_error": "A random sample, of 69 levels of 25 defects, was repeated in HSE06 in a cell about twice as large, at one k-point. In gaps over 2 eV the levels moved by 0.3% of the gap on average, the relaxation energies by 1.5% of their mean and the barriers by 5% of theirs. In narrower gaps those were 1.3%, 7% and 27%, the last mostly in a few cases. Cross-sections typically moved under twofold, but at worst by over 10⁵ (in Ge). By the later, fuller set of those repeats, about one in nine distances between the minima, and one in seven Huang–Rhys factors, moved by 10% or more. Searching 26 crossings in all coordinates changed their barriers by about 20% of their mean, and lowered 5 by over 0.1 eV. In a small cell, VASP's HSE06 repeated 172 sums of the two relaxation energies to 0.3% of their mean in the wider gaps, and to 0.5% in the narrower. In one more it ended in another electronic state, and was 55% higher. A barrier that rests on an extended curve is rough. Searching 47 defects again, with three times the random moves, found a state that was over 0.1 eV lower at 5 of their 154 stable charges (3%), all in oxides.", "definitions": "Q is the mass-weighted distance along the straight line from the higher charge's minimum (x = 0) to the lower's (x = 1). A charge's relaxation energy is its energy at the other's structure above its own minimum. Its phonon energy is from the cell's curvature along Q about that minimum, and its Huang–Rhys factor counts the phonons in its relaxation. A barrier on the curves is the least classical energy at which the two states meet, with the carrier at its band's edge. Tunnelling or a crossing off the line can make a real activation energy far lower, and a repulsive centre's field adds to it. Marcus's is (released − λ)²/4λ, for the mean relaxation energy λ, where the two are within twofold. A capture is inverted if it releases more than the final charge's relaxation energy. Light's energies are vertical ones, between the level and that band's edge. They're given where they lie in the gap and both charges keep the carrier on the defect, and don't show that it glows. A width is at half height, for a Gaussian. It takes one vibration along the line for all those in the cell, and so is narrower than they would give wherever soft and stiff ones both take part. A cross-section is for direct capture by many phonons alone, into one final structure, and is the coefficient over √(3kT/m), with the density-of-states mass. It leaves out capture through excited or hydrogen-like states, other vibrations, Auger capture and light, so a real one can be far larger. The carrier is taken to be in its band, though many oxides trap holes by themselves. A host's atom between the sites, with an empty site beside it, has sometimes just swung aside by about 1 Å, with its bonds whole. A small v is a vacancy.", "band_gap_eV": {"HSE06": 8.11, "DD-r²SCAN": 10.15, "HISS": 9.45, "r²SCAN": 7.15}, "level_above_valence_band_eV": {"HSE06": 1.39, "DD-r²SCAN": 2.0, "HISS": 1.67, "r²SCAN": 0.92}, "distance_between_the_minima_u½Å": {"HSE06": 1.33, "DD-r²SCAN": 1.36, "HISS": 1.37, "r²SCAN": 1.25}, "longest_move_of_an_atom_Å": {"HSE06": 0.1, "DD-r²SCAN": 0.11, "HISS": 0.11, "r²SCAN": 0.09}, "part_of_each_relaxation_energy_from_ions_beyond_the_cell_eV": 0.39, "states": [{"charge": 1, "net_spin_μB": 1, "structure_in_HSE06": "One Ag lies on a 6-fold site of Al, with 6 O at 1.97 to 2.12 Å.", "relaxation_energy_eV": {"HSE06": 1.01, "DD-r²SCAN": 1.1, "HISS": 1.13, "r²SCAN": 0.83}, "phonon_energy_meV": {"HSE06": 57, "DD-r²SCAN": 59, "HISS": 60, "r²SCAN": 52}, "Huang_Rhys_factor": {"HSE06": 15.0, "DD-r²SCAN": 16.0, "HISS": 16.0, "r²SCAN": 12.0}}, {"charge": 0, "net_spin_μB": 2, "structure_in_HSE06": "One Ag lies on a 6-fold site of Al, with 6 O at 2.04 to 2.13 Å.", "relaxation_energy_eV": {"HSE06": 1.16, "DD-r²SCAN": 1.26, "HISS": 1.28, "r²SCAN": 1.0}, "phonon_energy_meV": {"HSE06": 58, "DD-r²SCAN": 61, "HISS": 61, "r²SCAN": 56}, "Huang_Rhys_factor": {"HSE06": 17.0, "DD-r²SCAN": 18.0, "HISS": 18.0, "r²SCAN": 14.0}}], "electron_capture": {"reaction": "Ag_Al(+1) + e⁻ → Ag_Al(0)", "centre": "attractive", "energy_released_eV": {"HSE06": 6.72, "DD-r²SCAN": 8.15, "HISS": 7.78, "r²SCAN": 6.23}, "barrier_on_the_curves_eV": {"HSE06": "over 2.5", "DD-r²SCAN": "over 2.5", "HISS": "over 2.5", "r²SCAN": "over 2.5"}, "Marcus's_barrier_eV": {"HSE06": "over 2.5", "DD-r²SCAN": "over 2.5", "HISS": "over 2.5", "r²SCAN": "over 2.5"}, "emitted_light_eV": {"HSE06": 5.56, "DD-r²SCAN": 6.89, "HISS": 6.49, "r²SCAN": 5.23}, "its_width_at_0_K_eV": {"HSE06": 0.72, "DD-r²SCAN": 0.75, "HISS": 0.76, "r²SCAN": 0.67}, "absorbed_light_that_frees_the_carrier_eV": {"HSE06": 7.73, "DD-r²SCAN": 9.25, "HISS": 8.91, "r²SCAN": 7.06}, "doubts_on_the_cross_section": "In HSE06 the capture releases over three times its relaxation energy, where one vibration gives far too little, and other routes usually take over. The coupling is that of one of several orbitals of nearly the same energy, so the carrier's own may differ. An attractive centre often captures much faster through its hydrogen-like states.", "direct_multiphonon_cross_section_at_300_K_cm²": {"HSE06": "under 1e-24", "DD-r²SCAN": "under 1e-24", "HISS": "under 1e-24", "r²SCAN": "under 1e-24"}, "in_HSE06": {"coupling_eV_per_u½Å": 0.056, "coupling_taken_at": "Ag_Al(0)", "Sommerfeld_factor_at_300_K": 10.0}}, "hole_capture": {"reaction": "Ag_Al(0) + h⁺ → Ag_Al(+1)", "centre": "neutral", "energy_released_eV": {"HSE06": 1.39, "DD-r²SCAN": 2.0, "HISS": 1.67, "r²SCAN": 0.92}, "barrier_rests_on_an_extended_curve_in": "HSE06, DD-r²SCAN, HISS and r²SCAN", "barrier_on_the_curves_eV": {"HSE06": 0.05, "HISS": 0.08, "r²SCAN": 0.0}, "Marcus's_barrier_eV": {"HSE06": 0.02, "DD-r²SCAN": 0.14, "HISS": 0.04, "r²SCAN": 0.0}, "emitted_light_eV": {"HSE06": 0.39, "DD-r²SCAN": 0.9, "HISS": 0.54, "r²SCAN": 0.09}, "its_width_at_0_K_eV": {"DD-r²SCAN": 0.62}, "absorbed_light_that_frees_the_carrier_eV": {"HSE06": 2.55, "DD-r²SCAN": 3.26, "HISS": 2.95, "r²SCAN": 1.92}, "doubts_on_the_cross_section": "The coupling along the line is very weak, as it is where symmetry forbids it, so other vibrations, or a band just past the edge, may carry the capture. With the coupling at Ag_Al(0) instead, HSE06 gives 2.6e-19 cm².", "direct_multiphonon_cross_section_at_300_K_cm²": {"HSE06": 8.9e-21, "DD-r²SCAN": 4.1e-22, "HISS": 4.9e-21, "r²SCAN": 1.8e-20}, "its_range_among_the_hybrids_in_decades": 1.3, "in_HSE06": {"coupling_eV_per_u½Å": 0.0001, "coupling_taken_at": "Ag_Al(+1)", "Sommerfeld_factor_at_300_K": 1.0, "coefficient_at_300_K_cm³_per_s": 7.1e-14, "cross_section_cm²": {"150 K": 1.2e-20, "450 K": 8e-21}, "its_activation_energy_near_300_K_eV": -0.01}}, "agreement_between_methods": {"the_level_lies": {"in the gap's lower half": "HSE06, DD-r²SCAN, HISS and r²SCAN"}, "the_lower_barrier_on_the_curves_is": {"the hole's": "HSE06, DD-r²SCAN, HISS and r²SCAN"}, "the_electron's_capture_is": {"inverted": "HSE06, DD-r²SCAN, HISS and r²SCAN"}, "the_hole's_capture_is": {"inverted": "HSE06, DD-r²SCAN, HISS and r²SCAN"}, "range_of_λ_among_the_hybrids_as_percent_of_its_mean": 11}, "atoms_in_HSE06": {"orbital_that_takes_the_carrier": "By Löwdin's projections at x = 0.5 and one k-point, which can make like atoms differ, it has 32% on Ag1 (mostly d), 15% on O1 (mostly p), 14% on O3 (mostly p), 14% on O2 (mostly p) and 14% on O4 (mostly p), and 1% on the half of the atoms that is furthest from the defect.", "bonds_and_near_distances_that_change_most_Å_from_+1_to_0": ["O3–Ag1 2.002 → 2.126", "O4–Ag1 2.005 → 2.126", "O1–Al1 1.968 → 1.887", "O1–Ag1 1.966 → 2.039", "O2–Al2 1.958 → 1.887", "O2–Ag1 1.969 → 2.039"], "columns": "atom | place at x = 0, in Å from the defect's middle | move to x = 1, in Å | moments at x = 0 and 1, in μB | Bader charges likewise", "nearest_atoms": ["Ag1 | 0.00 0.00 0.00 | -0.01 0.00 0.07 | 0.34 0.84 | 1.45 1.28", "O1 | 1.75 -0.10 0.89 | 0.09 -0.02 0.03 | 0.03 0.17 | -1.39 -1.51", "O2 | -0.79 1.57 0.88 | -0.04 0.09 0.03 | 0.04 0.17 | -1.39 -1.51", "O3 | -1.50 -0.04 -1.33 | -0.05 -0.01 -0.07 | 0.04 0.17 | -1.39 -1.53", "O4 | 0.79 -1.27 -1.34 | 0.02 -0.04 -0.06 | 0.04 0.17 | -1.40 -1.53", "O5 | -1.03 -1.54 0.92 | 0.00 0.00 0.00 | 0.21 0.17 | -1.48 -1.51", "O6 | 0.72 1.38 -1.44 | 0.00 -0.02 0.04 | 0.22 0.17 | -1.48 -1.53", "Al1 | 2.38 -1.39 2.23 | 0.02 0.02 -0.02 | 0.00 0.00 | 2.59 2.59", "Al2 | 0.00 2.77 2.22 | -0.02 0.00 -0.01 | 0.00 0.00 | 2.59 2.59"]}, "curves_in_HSE06": {"columns": "x | Q in u½Å | the cell's energy in eV above its own minimum, of Ag_Al(+1) | of Ag_Al(0). Brackets mark a point that the curve leaves out, as one charge's electrons are changing their state there or before it, and a dash one that wasn't obtained.", "points": ["-1.80 | -2.41 | 2.620 | 6.677", "-1.35 | -1.81 | 1.417 | 4.577", "-0.91 | -1.22 | 0.616 | 2.935", "-0.46 | -0.62 | 0.151 | 1.670", "0.00 | 0.00 | 0.000 | 0.762", "0.25 | 0.33 | 0.042 | 0.423", "0.50 | 0.67 | 0.163 | 0.186", "0.75 | 1.00 | 0.358 | 0.046", "1.00 | 1.33 | 0.614 | 0.000", "1.44 | 1.92 | (1.019) | 0.135", "1.92 | 2.57 | – | 0.591", "2.43 | 3.25 | – | 1.390", "2.98 | 3.98 | – | 2.585"]}, "host_crystal": {"primitive_cell_Å": ["-4.7596 0.0000 0.0000", "2.3798 -4.1219 0.0000", "-2.3798 1.3740 4.3321"], "supercell_matrix": [[-2, -3, -1], [0, 2, -1], [3, 0, -1]], "nearest_image_Å": 12.7, "means_over_directions_in_r²SCAN": {"optical_permittivity": 3.1, "static_permittivity": 10.1, "mean_longitudinal_optical_phonon_meV": 108}, "masses_of_one_band_and_valley_in_HSE06": {"electron": {"density_of_states": 0.38, "harmonic_mean": 0.38}, "hole": {"density_of_states": 2.1, "harmonic_mean": 0.9}}}, "run_times": ["HSE06 relaxation and search for lower electronic states in our DFT code, 3 runs (190 atoms): 20 to 33 s each on one H100.", "HSE06 in our DFT code: both charges' relaxations, the points of both curves, and the searches for lower electronic states (190 atoms): 182 s on one H100.", "HSE06 relaxation of the perfect supercell, and band edges in the primitive cell, in our DFT code (190 atoms): 22 s on one H200.", "HSE06 electron–phonon couplings with the band edges in our DFT code (190 atoms): 143 s on one H100.", "DD-r²SCAN in our DFT code: both charges' relaxations, the points of both curves, and the searches for lower electronic states (190 atoms): 259 s on one H100.", "DD-r²SCAN relaxation of the perfect supercell, and band edges in the primitive cell, in our DFT code (190 atoms): 14 s on one H200.", "HISS in our DFT code: both charges' relaxations, the points of both curves, and the searches for lower electronic states (190 atoms): 219 s on one H100.", "HISS relaxation of the perfect supercell, and band edges in the primitive cell, in our DFT code (190 atoms): 28 s on one H200.", "r²SCAN in our DFT code: both charges' relaxations, the points of both curves, and the searches for lower electronic states (190 atoms): 903 s on 32 vCPUs (AMD EPYC 9755).", "r²SCAN relaxation of the perfect supercell, and band edges in the primitive cell, in our DFT code (190 atoms): 12 s on 32 vCPUs (AMD EPYC)."]}